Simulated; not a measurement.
{"formula": "Zr6PdAs2", "space_group": "P-62m", "property": "electric field gradients and quadrupole couplings", "method": {"name": "r²SCAN", "program": "dft", "known_error": "In our tests on 74 crystals, 83 quadrupole couplings of various elements lay typically 10% from the measured ones, and within 25% four times in five, though small ones can be far off."}, "notes": ["The gradients are for atoms at rest. Vzz is the tensor's principal value of largest size. A coupling is the size of eQVzz/h, for the isotope's tabulated quadrupole moment Q (Stone, IAEA, INDC(NDS)-0833, 2021). A site's number counts its element's sites in the structure's order."], "caution": "Some of these results are doubtful; see the notes after them.", "structure": {"cell": {"a": 7.56, "c": 3.664}, "sites": [["Zr", "3f", 0.4146, 0, 0], ["Zr", "3g", 0.742, 0, 0.5], ["Pd", "1a", 0, 0, 0], ["As", "2d", "1/3", "2/3", 0.5]], "relaxed_in": "r²SCAN", "starting_structure": "a calculated one from the Open Quantum Materials Database"}, "values": {"sites": {"Zr1": {"Vzz_1e21_V_per_m2": -6.1, "asymmetry": 0.55, "isotope": "91Zr", "quadrupole_coupling_size_MHz": 26.0, "highest_NQR_line_MHz": 7.4}, "Zr2": {"Vzz_1e21_V_per_m2": -4.69, "asymmetry": 0.21, "isotope": "91Zr", "quadrupole_coupling_size_MHz": 19.9, "highest_NQR_line_MHz": 5.93}, "Pd": {"Vzz_1e21_V_per_m2": null}, "As": {"Vzz_1e21_V_per_m2": 0.15, "asymmetry": 0.0, "Vzz_axis": "along c", "isotope": "75As", "quadrupole_coupling_size_MHz": 1.15, "highest_NQR_line_MHz": 0.576}}}, "ground_state": {"method": "r²SCAN", "program": "dft", "energy_above_hull_meV_per_atom": 40, "magnetic_order": "none"}, "notes_on_the_results": {"notes": ["In 10²¹ V/m², Vzz comes out as +15.2 (asymmetry 0.00) at Pd. That isn't given as a value, since it's what is left of large parts that cancel, on which our codes have disagreed.", "By Löwdin's projections, As's p orbital along the axis of Vzz holds 1.29 electrons, and the two across it 1.29 each on average. These counts move charge from anions to cations, so they compare only between sites with like neighbours, and to about 0.03 electron. In our tests an imbalance of under 0.2 electron followed the gradient poorly.", "At Zr1 and Zr2, a coarser mesh of k-points may change the gradient by up to a quarter, or by 0.04 × 10²¹ V/m² where it is small."]}, "run_times": {"this_property": ["r²SCAN single point with electric field gradients (9 atoms, 2,662 k-points): 12 s on 16 vCPUs (AMD EPYC).", "r²SCAN single point with electric field gradients (9 atoms, 1,377 k-points): 35 s on 4 vCPUs (AMD EPYC).", "r²SCAN single point (9 atoms, 686 k-points): 34 s on 4 vCPUs (AMD EPYC).", "Together these used 7.8 vCPU-minutes."]}}